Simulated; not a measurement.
{"formula": "Mg2SnSiAs4", "space_group": "I-4", "property": "effective masses", "method": {"name": "r²SCAN+rVV10 without spin–orbit coupling or phonons, as the bare bands' conductivity masses, averaged over each edge's carriers at 300 K", "program": "The DFT code and BoltzTraP2 26.3.1", "known_error": "In our tests against HSE06 with spin–orbit coupling, r²SCAN's mean masses were 8% off for the electrons of 12 semiconductors and 13% off for the holes of nine, which were mostly too light."}, "notes": ["A carrier's mass is the harmonic mean over directions.", "The distance to the next band is the least at one k-point, among the states within 0.1 eV of the edge.", "Spin–orbit coupling on its heavy atoms can change the masses markedly.", "The remaining notes are on the crystal's structure and ground state.", "The gap in r²SCAN+rVV10 is typically 20 to 30% too narrow, by our tests."], "structure": {"cell": {"a": 5.98, "c": 11.289}, "sites": [["Mg", "2a", 0, 0, 0], ["Mg", "2c", 0, 0.5, 0.25], ["Sn", "2b", 0, 0, 0.5], ["Si", "2d", 0, 0.5, 0.75], ["As", "8g", 0.2298, 0.268, 0.8665]], "relaxed_in": "r²SCAN+rVV10", "starting_structure": "a calculated one from the Open Quantum Materials Database"}, "values": {"electron_mass_mₑ": 0.24, "electron_masses_by_direction_mₑ": {"in the ab plane": 0.2, "along c": 0.35}, "electron_density_of_states_mass_mₑ": 0.23, "effective_density_of_conduction_states_at_300_K_per_cm3": 2.8e+18, "conduction_bottom_at": "Γ", "distance_to_the_next_conduction_band_eV": 0.12, "hole_mass_mₑ": 0.61, "hole_masses_by_direction_mₑ": {"in the ab plane": 0.66, "along c": 0.53}, "hole_density_of_states_mass_mₑ": 1.0, "effective_density_of_valence_states_at_300_K_per_cm3": 2.7e+19, "valence_top_at": "Γ", "distance_to_the_next_valence_band_eV": 0.03}, "ground_state": {"method": "r²SCAN+rVV10", "program": "dft", "energy_above_hull_meV_per_atom": 3, "magnetic_order": "none"}, "run_times": {"this_property": ["r²SCAN+rVV10 single point with band energies (8 atoms, 4×4×4 k-mesh, bands at 39 k-points): 20 s on 4 vCPUs (AMD EPYC).", "r²SCAN+rVV10 single point with band energies, 5 runs (8 atoms, 4×4×4 k-mesh): from 19 s (bands at 268 k-points) to 23 s (bands at 320 k-points) on 16 vCPUs (AMD EPYC), summing to 1.8 min.", "BoltzTraP2, band interpolation and Boltzmann transport (8 atoms, 6 bands, 803 irreducible k-points): 25 s on 4 vCPUs (AMD EPYC).", "Together these used 31 vCPU-minutes."]}}